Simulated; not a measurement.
{"formula": "Ti2VZn", "space_group": "P4/mmm", "property": "magnetic ground state among collinear orders", "method": {"name": "r²SCAN", "program": "dft", "known_error": "On metals of V to Ni other than oxides and halides in our tests, it told rightly whether a magnet has a net moment or is an antiferromagnet in 82 of 96, made strong magnets' net moments 14% too large on average, and gave moments to 13 of 22 that have no magnetic order. Its competing phases and elements may have used any of our builds. Put on one zero, their energies agreed within 0.13 meV per atom in nine of ten, but about one magnetic run in fifty ended in another state."}, "notes": ["The moments are spins alone, and a site's is that within a sphere whose radius is about 0.4 of its atom's shortest bond.", "Moments that are too large can reverse the polarisation's sign, as they do in iron.", "In our tests r²SCAN made most magnetic metals' net moments too large, a few by over half. A weak moment can be several times too large, and even a large one may not be real."], "caution": "Some of these results are doubtful; see the notes after them.", "structure": {"cell": {"a": 4.403, "c": 3.244}, "sites": [["Ti", "2e", 0, 0.5, 0.5], ["V", "1a", 0, 0, 0], ["Zn", "1c", 0.5, 0.5, 0]], "relaxed_in": "r²SCAN", "starting_structure": "a calculated one from the Alexandria database"}, "values": {"magnetic_order": "ferromagnetic", "kind_of_order_is_decided_in_this_method": true, "net_moment_μB_per_formula_unit": 2.42, "magnetisation_T": 0.45, "site_moments_μB": {"V": 2.07}, "spin_polarisation_at_fermi_level_percent": -27, "list_of_orders": [{"order": "parallel spins", "energy_meV_per_magnetic_atom": 0}, {"order": "spins opposed in half of the V–V pairs at 3.25 Å and none at 4.40 Å", "energy_meV_per_magnetic_atom": 94}, {"order": "spins opposed in half of the V–V pairs at 3.25 Å and half at 4.40 Å", "energy_meV_per_magnetic_atom": 156}, {"order": "spins opposed in none of the V–V pairs at 3.25 Å and half at 4.40 Å", "energy_meV_per_magnetic_atom": 168}, {"order": "spins opposed in all of the V–V pairs at 3.25 Å and all at 4.40 Å", "energy_meV_per_magnetic_atom": 172}]}, "ground_state": {"method": "r²SCAN", "program": "dft", "energy_above_hull_meV_per_atom": 23}, "notes_on_the_results": {"notes": ["By their coarse meshes of k-points, the list's energies can be several meV off.", "The polarisation is averaged over about 0.1 eV, and is negative since it favours the minority spin.", "The crystal's relaxation moved far from the starting structure.", "This is the lowest state found from 14 collinear starts. The list's distances and energies, per V, are from rougher runs with fewer k-points, on the structure relaxed from parallel spins. With the two compared states relaxed and with the full k-points, the best other state of short period (spins opposed in none of the pairs at 3.25 Å and half at 4.40 Å) lies 147 meV per V higher. An order that turns over less often, as with two layers up and two down, or unevenly, as with one spin in four, lies closer to parallel spins, at +94 meV per V in the rougher runs, but isn't counted as the best other state. The list leaves out further states, from +172 up."]}}